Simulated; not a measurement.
{"formula": "Sc5Rh4Si10", "space_group": "P4/mbm", "property": "surface energy and work function", "of": {"face": "(2 2 1)", "terminations": ["half a plane of Si, with Sc at 0.09 Å beneath it as cut", "half a plane of Si, with ScSi4 at 0.35 Å beneath it as cut"]}, "method": {"name": "r²SCAN on a slab", "program": "dft", "known_error": "In our r²SCAN tests, work functions were 0.2 eV too low on average and up to 0.7 (37 faces of 16 crystals), and five elements' mean surface energies within 21% of measurement; compounds' are untested."}, "notes": ["The surface stress is rough: in our test on one face of a metal, it went from 0.8 to 1.9 N/m with the mesh and the thickness.", "The cut leaves half of one plane on each side, and a face that ends in a whole plane can have very different values.", "The cut breaks 23.6 Sc–Si (2.77 to 3.22 Å), 9.6 Sc–Rh (2.94 to 3.14 Å), 6.7 Rh–Si (2.33 to 2.45 Å), 3.4 Sc–Sc (3.63 to 3.70 Å) and 1.9 Si–Si (2.30 to 2.36 Å) bonds per nm², for the two new faces together.", "The slab's two sides differ, so its energy and stress are their means, and any pair of numbers is in the order of the terminations.", "The slab is bare and stoichiometric. A learned potential (PET-OMat) chose its cut and starting positions, from which r²SCAN relaxed it, with its middle held. A reconstruction may have been missed, and no other thickness was tried."], "values": {"mean_surface_energy_J_per_m2": 1.54, "work_function_eV": [3.91, 4.27], "mean_tensile_surface_stress_averaged_over_directions_N_per_m": 1.1, "outer_atoms_move_out_from_slab_middle_A": [{"Si": -0.27}, {"Si": -0.52}]}, "structure": {"cell": {"a": 12.341, "c": 4.044}, "sites": [["Sc", "2a", 0, 0, 0], ["Sc", "4h", 0.1137, 0.6137, 0.5], ["Sc", "4h", 0.3256, 0.8256, 0.5], ["Rh", "8i", 0.0205, 0.2458, 0], ["Si", "4g", 0.4341, 0.9341, 0], ["Si", "8i", 0.1637, 0.7992, 0], ["Si", "8j", 0.0039, 0.1537, 0.5]], "relaxed_in": "r²SCAN", "starting_structure": "a calculated one from the Materials Project", "slab": {"atoms": 152, "thickness_A": 11.9, "surface_cell": {"a": 14.76, "b": 14.76, "gamma": 72.5}}}, "ground_state": {"method": "r²SCAN", "program": "dft", "energy_above_hull_meV_per_atom": 32, "magnetic_order": "none"}, "notes_on_the_results": {"notes": ["Relaxing forms new Si–Si bonds of 2.41 Å in place of severed ones.", "Another cut of this face gives 1.54 J/m², as the mean of its two sides."]}, "run_times": {"this_property": ["The learned potential PET-OMat, first guess at the structure, which DFT may not use (38 atoms): 12 s on 4 vCPUs (AMD EPYC).", "The learned potential PET-OMat, screening and relaxations of candidate slabs, 4 runs: from 77 s (at most 112 atoms, 1 face) to 3.5 min (at most 200 atoms, 5 faces) on 16 vCPUs, summing to 9.2 min.", "r²SCAN relaxation in a fixed cell, 6 runs (cell with vacuum): from 54 s (38 atoms, 27 k-points, 8 steps) to 9.1 min (152 atoms, 9 k-points, 7 steps) on 16 vCPUs, summing to 22 min.", "r²SCAN single point, 10 runs: from 45 s (38 atoms, 448 k-points) to 5.0 min (152 atoms, 16 k-points, cell with vacuum) on 16 vCPUs (AMD EPYC), summing to 18 min.", "Together these used 13 vCPU-hours.", "These runs were for 6 cuts of its faces together."]}}